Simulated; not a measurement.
{"formula": "Li3Mg4Cu", "space_group": "P4/mmm", "property": "optical response and colour of a metal", "method": {"name": "r²SCAN", "program": "dft", "known_error": "In our tests on 21 metals, its reflectance near 633 nm missed the measured one by 4 percentage points in the median, but by 19 to 28 in copper, TiN and AuAl₂, and in an earlier test by 38 in VN."}, "notes": ["The spectrum is that of independent particles, without local fields or spin–orbit coupling. The free electrons' damping isn't calculated, but taken as 0.1 eV. The transitions between bands are smeared by 0.1 eV, and their lifetimes, which would smooth peaks and dips, are left out.", "A reflectance is a flat surface's at normal incidence, and the colour is that of its mirror reflection in daylight. They and ε are means over polarisations. The film is free-standing and has that mean ε, and the sunlight is AM1.5G. The sphere is far smaller than the wavelength, and a value for a range is a mean over photon energy. The dip is the lowest clear local minimum from 390 to 750 nm, and its place is only rough.", "The lowest plasmon is taken as the first energy at which ε₁ rises through zero with an ε₂ under 2, or under 5 if that zero is sharp. The strongest peak of energy loss can lie far higher. Over 8 eV ε₁ often grazes zero, so the plasmon can be many eV wide, and another zero could have counted. Its energy hasn't been tested against measurement."], "values": {"unscreened_plasma_energy_of_free_electrons_eV": 6.99, "least_unscreened_plasma_energy_over_polarisations_eV": 6.51, "polarisation_of_plasmon_and_onset": "none, as they are those of the mean ε", "lowest_plasmon_eV": 10.58, "interband_onset_eV": null, "reflectance_percent": {"450 nm": 72, "550 nm": 74, "633 nm": 76, "650 nm": 74}, "permittivity_at_633_nm": {"ε1": -20, "ε2": 18}, "dip_in_reflectance": {"wavelength_nm": 520, "reflectance_percent": 69}, "interband_ε2": {"0.5 eV": 38, "0.75 eV": 12, "1 eV": 5.0, "1.25 eV": 5.7, "1.5 eV": 9.2, "2 eV": 15, "3 eV": 5.7, "5 eV": 1.3}, "plasmonic_quality_−ε1/ε2_at_633_nm": 1.1, "colour_CIELAB": {"L*": 89, "a*": 3, "b*": 2, "C*": 3}, "sunlight_absorbed_by_an_opaque_piece_percent": 22, "daylight_through_a_10_nm_film_percent": 29, "width_of_hyperbolic_range_eV": 0.0, "absorption_of_a_small_sphere_in_water_um2_per_um3": {"400 to 700 nm": 16, "700 to 1350 nm": 5.0}, "mean_interband_ε2_from_800_to_2500_nm": 10}, "structure": {"cell": {"a": 3.249, "c": 14.181}, "sites": [["Li", "1a", 0, 0, 0], ["Li", "2g", 0, 0, 0.2633], ["Mg", "2h", 0.5, 0.5, 0.1312], ["Mg", "2h", 0.5, 0.5, 0.3945], ["Cu", "1b", 0, 0, 0.5]], "relaxed_in": "r²SCAN", "starting_structure": "a calculated one from the Alexandria database"}, "ground_state": {"method": "r²SCAN", "program": "dft", "energy_above_hull_meV_per_atom": 16, "magnetic_order": "none"}, "notes_on_the_results": {"notes": ["The free electrons' plasma energy is 6.99 eV (7.2 across c and 6.5 along c). With the transitions between bands, the lowest plasmon lies at 10.58 eV, where the mean ε₁ rises through zero and ε₂, with the free electrons' part, is 0.29.", "Up to 8 eV, the mean ε₂ of the transitions between bands has a local peak of 25 at 1.8 eV. It is already over 1 at 0.3 eV, the lowest energy that is looked at, so no onset is given. A clear window, in which it stays under 1 just above the plasmon, is looked for only where the plasmon lies under 5 eV.", "At 633 nm, depending on the polarisation, it reflects 75% across c and 78% along c, a contrast of 3 points.", "Between 0.5 and 5 eV, a small sphere of it in water absorbs with its most prominent peak at 4.96 eV, where its cross-section for each volume is 391 μm² per μm³ and ε is −3.3 + 1.3i. The sphere's plasmon needs ε₁ near −3.5 and a small ε₂.", "From 1.52 eV to 1.58 eV, ε₁ is negative for one polarisation and positive for another. But to count as hyperbolic it has to be larger in size than ε₂ in both, and no such range is 0.05 eV wide. Within that stretch it comes nearest at 1.56 eV, where ε is −7.2 + 12i across c and 0.55 + 20i along c."]}, "run_times": {"this_property": ["r²SCAN single point with independent-particle optics (8 atoms, 507 k-points, 80 bands, k·p interpolation between the k-points): 59 s on 4 vCPUs (Intel Xeon)."]}}